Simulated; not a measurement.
{"formula": "CaNi5As2", "space_group": "Immm", "property": "magnetic ground state among collinear orders", "method": {"name": "r²SCAN", "program": "dft", "known_error": "On metals of V to Ni other than oxides and halides in our tests, it told rightly whether a magnet has a net moment or is an antiferromagnet in 82 of 96, made strong magnets' net moments 14% too large on average, and gave moments to 13 of 22 that have no magnetic order. Its competing phases and elements may have used any of our builds. Put on one zero, their energies agreed within 0.13 meV per atom in nine of ten, but about one magnetic run in fifty ended in another state."}, "notes": ["The moments are spins alone, and a site's is that within a sphere whose radius is about 0.4 of its atom's shortest bond.", "A label such as Ni1 counts that element's sites, in the structure's order.", "Moments that are too large can reverse the polarisation's sign, as they do in iron.", "In our tests r²SCAN made most magnetic metals' net moments too large, a few by over half. A weak moment can be several times too large, and even a large one may not be real."], "caution": "Some of these results are doubtful; see the notes after them.", "structure": {"cell": {"a": 3.724, "b": 6.623, "c": 9.028}, "sites": [["Ca", "2a", 0, 0, 0], ["Ni", "2d", 0.5, 0, 0.5], ["Ni", "8l", 0, 0.1841, 0.3547], ["As", "4j", 0.5, 0, 0.249]], "relaxed_in": "r²SCAN", "starting_structure": "a calculated one from the Alexandria database"}, "values": {"magnetic_order": "ferromagnetic", "kind_of_order_is_decided_in_this_method": false, "net_moment_μB_per_formula_unit": 0.9, "magnetisation_T": 0.094, "site_moments_μB": {"Ni1": 0.24, "Ni2": 0.18}, "spin_polarisation_at_fermi_level_percent": -11, "list_of_orders": [{"order": "parallel spins", "energy_meV_per_magnetic_atom": 0}, {"order": "no moments", "energy_meV_per_magnetic_atom": 2.2}]}, "ground_state": {"method": "r²SCAN", "program": "dft", "energy_above_hull_meV_per_atom": 69}, "notes_on_the_results": {"notes": ["By their coarse meshes of k-points, the list's energies can be several meV off.", "The polarisation is averaged over about 0.1 eV, and is negative since it favours the minority spin.", "The magnetic order is undecided, since the lowest states are too close to rank with confidence. One of them has no moments, and the values are for another. DFT often gives a metal weak moments that the real one lacks, so this one's may not be real.", "This is the lowest state found from 14 collinear starts. The list's distances and energies, per Ni, are from rougher runs with fewer k-points, on the structure relaxed from parallel spins. With the full k-points, and relaxed only where that promised a gain, the best other state lies 2.1 meV per Ni higher."]}}